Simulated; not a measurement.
{"formula": "ScIn", "space_group": "Cmcm", "property": "orbital make-up of the electronic states", "method": {"name": "r²SCAN, with Löwdin's projections of the states", "program": "our DFT code", "known_error": "In our tests on 61 crystals, our DFT code and VASP agreed within 0.05 eV on a centre and 1 point on a share nine times in ten, but another choice of orbitals often changes a share by 10 to 60% of itself, and typically moves a centre by 0.1 eV, or by 0.3 for an early metal's d and 0.7 for a metal's p."}, "notes": ["Our DFT code projects the states on free atoms' orbitals, made orthogonal by Löwdin's method, and our own script averages over energy, so counts and shares are approximate.", "A shell's centre is the mean energy of the middle 80% of its filled states, over all its element's atoms, and its marks are the means around their 10% and 90% points. Its count includes its share of the bonds, so a formally empty shell has one too.", "Energies are from the Fermi level, and states are counted down to −17 eV. A shell may have gaps between its marks, so its centre is a mean and needn't be a level. Weight in a distant band can pull a mark far out, and the centre too.", "Densities of states are of both spins, and are converged to about 5%, except beside narrow peaks and in dips. Those at the Fermi level are averaged over about 0.1 eV, so beside a steep edge they take in its tail.", "The rest of the states lies in shells that aren't named, such as most elements' outer s, or in no orbital, as between the atoms. Most metals' empty p shells aren't projected on, so their neighbours' counts and shares take in part of that weight.", "The d shell of Sc is wide enough to take in part of the neighbours' states, so its weight in the filled states and at the Fermi level can be too high.", "These states are calculated without spin–orbit coupling, which would split In 5p."], "caution": "The crystal's structure or ground state is in some doubt; see the notes after the results.", "values": {"filled_shells": {"Sc 3d": {"electrons_per_atom": 1.8, "centre_eV": -1.14, "lower_mark_eV": -4.2, "upper_mark_eV": -0.1}, "In 5s": {"electrons_per_atom": 1.1, "centre_eV": -5.81, "lower_mark_eV": -8.3, "upper_mark_eV": -2.2}, "In 5p": {"electrons_per_atom": 2.5, "centre_eV": -2.5, "lower_mark_eV": -6.4, "upper_mark_eV": -0.6}}, "states_at_the_fermi_level_per_eV_per_atom": 0.67, "mean_states_per_eV_per_atom_in_ranges_from_the_fermi_level": {"−1.5 to 0 eV": 0.77, "−0.3 to 0 eV": 0.83, "0 to 0.3 eV": 0.57, "0 to 1.5 eV": 0.78}, "shares_at_the_fermi_level_percent": {"Sc 3d": 71, "In 5p": 20, "In 5s": 3, "the rest": 6}, "states_at_the_fermi_level_per_eV_per_atom_of_its_element": {"Sc 3d": 0.95, "In 5s": 0.035, "In 5p": 0.27}}, "structure": {"cell": {"a": 8.824, "b": 7.321, "c": 5.745}, "sites": [["Sc", "8g", 0.1951, 0.3341, 0.25], ["In", "4a", 0, 0, 0], ["In", "4c", 0, 0.6497, 0.25]], "relaxed_in": "r²SCAN", "starting_structure": "a guess, made by putting other elements into a known structure and scaling its cell"}, "ground_state": {"method": "r²SCAN", "program": "our DFT code", "energy_above_hull_meV_per_atom": 119, "magnetic_order": "ferromagnetic"}, "notes_on_the_results": {"notes": ["Within 1.5 eV of the Fermi level the density of states, per eV and atom and averaged over about 0.1 eV, is highest (1.00) at +0.95 eV. Within 1.5 eV of the Fermi level it is lowest (0.57) at +0.40 eV.", "The remaining notes are on the crystal's structure and ground state.", "The crystal lies 119 meV per atom above another structure of this formula, one from the Materials Project in space group P4/mmm.", "DFT often gives a metal weak moments that the real one lacks, so this one's may not be real."]}, "run_times": {"this_property": ["Our DFT code, r²SCAN single point with density of states (8 atoms, 294 k-points, 12×12×12 k-mesh for the density of states, spin-polarised): 1.8 min on 16 vCPUs (Intel Xeon)."]}}